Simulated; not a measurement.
{"material": "amorphous SiO₂/largely crystalline HfO₂ with an oxide layer of Ga, at 10.9×10¹⁴ cations/cm²", "family": "thinner and thicker dipole layers between amorphous silica and largely crystalline hafnia", "design": {"dopant": "Ga", "codopant": null, "share": 50, "cations": 12}, "added_cations_1e14_per_cm2": {"Ga": 10.88}, "method": "Learned potentials made this structure. NEP89 quenched the two films, and PET-MAD relaxed them, and then, with every mass set to 25 u, melted the middle of the stack at 5000 K, held it at 3200 K for 4.5 ps, cooled it to 1400 K in 9 ps and then to 100 K, and relaxed it. r²SCAN at 500 eV (PAW, Γ point, dipole correction) then relaxed it for up to 12 steps, towards 0.12 eV/Å. Atoms tagged 0 stayed where the potentials put them, and those tagged 2 moved as one body. The undoped stacks' and crystalline oxides' values were calculated beforehand in the DFT code, with the same PAW files. A threshold shift is the vacuum step of a blank, which is the same stack with a layer of HfO₂, less this stack's. The blank's layer has as many cations as this one. What HSE06 adds to the blank is taken from a blank with eight. No cell was tested for whether bonds still join the silica to the hafnia.", "check_against_measurements": "At this dose the method failed its check. With La, Al and Y, mean shifts from the blank were 0.37 V off, where predicting no shift gives 0.29, though the three came out in the measured order. From the stack with no layer, which wasn't the check's zero, they were 0.20 V off. The measured values were interpolated or scaled from other doses, and the other elements and quantities are unchecked at this one. No measured shift was compared for Ga.", "limits": "There is no silicon channel, gate metal or fixed charge, and the layer was put at the interface by hand. The potentials have no explicit long-range electrostatics. PET-MAD's energies favour large dipoles more than r²SCAN's do, so it probably exaggerates differences between layers. The slab's free faces can set its gap. The melt's height is fixed by an assumed volume for each oxide, which the added thickness mostly repeats.", "note": "This is one small glass. Its step scatters from glass to glass by 0.6 to 1.2 V, depending on the layer, so only the mean of many is a prediction. A state's shares are as the DFT code divides it among the atoms, and another division would give other shares.", "zero_of_the_shifts": "The blank only adds HfO₂ to HfO₂, which should shift nothing, yet its vacuum step lies 0.41 ± 0.05 V from that of the stack with no layer, for an unknown cause. So the zero of these shifts is unsure by about that much, and those from the blank were mostly more negative than the measured ones.", "threshold_shift_of_all_cells_V": {"mean": 0.132, "standard_error": 0.076, "cells": 128, "mean_from_the_stack_with_no_layer": 0.542}, "r2SCAN": {"vacuum_step_hafnia_less_silica_eV": -1.824, "slab_gap_eV": 3.352, "highest_filled_state_shares": {"O": 0.96, "Si": 0.03, "Hf": 0.0, "Ga": 0.01}, "lowest_empty_state_shares": {"O": 0.51, "Si": 0.02, "Hf": 0.25, "Ga": 0.22}, "threshold_shift_V": 1.263, "largest_force_left_eV_per_angstrom": 0.09, "dopants": {"Ga": {"effective_coordination_number": 4.21, "oxygen_bond_angstrom": 1.889, "share_of_its_oxygens_on_Si": 0.38, "share_of_its_oxygens_on_Hf": 0.5}}, "Si_O_Si_bridges": 39, "oxygens_on_one_Si": 19, "O_O_bonds": 0}, "structure_from_the_learned_potentials": {"cell_angstrom": [10.5, 10.5, 30.0], "elements": "O O Si Si Si O O O Si O O Si O O Si O Si O Si Si O O O O O Si O Si O O O O Si O Si Si O O Si O O O O Si O O O O O O Si O O Si O O O O O O Si O Si O Si Si O O O Si Si O O O O O O O Hf O O Hf O Hf O Hf Hf O Hf O Hf Hf O O Hf O O O Hf O O O O O O Hf O O Hf O O Hf O O Hf O Hf O Hf O Hf Hf Hf O Hf O Hf O O O Hf O O O O O O O O O Hf O O Hf O Ga Ga O O O O O O O O Ga Ga Ga O O Ga O O Ga Ga Ga O O Ga O O O Ga Ga", "tags": "111000111001100110111010000111100000001000100111101011110011111010111000221111211121221112211211222122211221112111112111122122111212121122111112111111111111111111111111111111", "positions_angstrom": [[4.72, 7.408, 12.618], [9.452, 1.043, 10.57], [1.045, 6.41, 11.185], [5.177, 0.056, 7.034], [10.236, 8.836, 7.42], [8.065, 0.122, 8.733], [2.389, 7.253, 11.507], [1.611, 0.223, 10.995], [8.883, 1.789, 11.904], [1.141, 4.42, 7.813], [4.697, 5.555, 5.853], [1.089, 3.278, 11.608], [9.014, 8.662, 13.952], [2.021, 5.082, 5.449], [1.091, 3.98, 6.247], [0.584, 1.054, 14.029], [5.747, 9.5, 15.863], [6.965, 6.523, 6.997], [9.161, 10.172, 9.797], [4.776, 5.011, 9.618], [1.108, 6.36, 9.535], [5.476, 10.496, 8.597], [8.18, 6.834, 9.442], [4.266, 1.364, 6.635], [8.49, 2.088, 7.004], [3.159, 6.142, 5.979], [2.283, 10.496, 5.663], [4.942, 10.355, 10.157], [1.158, 4.85, 11.577], [1.539, 2.629, 10.189], [4.695, 6.55, 10.116], [9.384, 10.019, 6.624], [2.674, 8.983, 6.177], [4.204, 9.258, 6.754], [2.622, 1.268, 6.647], [8.585, 3.684, 6.66], [8.774, 4.814, 7.841], [2.877, 6.382, 7.566], [2.296, 1.21, 9.86], [6.706, 0.15, 6.428], [2.934, 7.616, 5.295], [1.292, 8.655, 7.009], [7.259, 6.93, 19.192], [8.154, 0.487, 7.155], [1.854, 2.555, 6.069], [8.613, 9.115, 10.894], [3.212, 4.61, 9.428], [6.12, 10.284, 11.273], [5.55, 4.158, 10.742], [9.471, 7.399, 7.227], [6.218, 3.518, 12.064], [7.084, 4.106, 6.07], [7.466, 7.4, 12.06], [1.545, 0.012, 17.889], [7.62, 2.799, 11.706], [4.069, 9.002, 10.462], [10.009, 3.853, 5.814], [5.543, 4.683, 8.217], [1.668, 8.86, 17.584], [10.034, 6.977, 11.428], [8.574, 7.44, 10.897], [6.454, 4.775, 13.147], [1.308, 7.927, 16.184], [2.164, 1.002, 8.207], [3.963, 7.556, 11.189], [2.068, 5.464, 8.63], [10.138, 2.805, 12.185], [3.89, 1.127, 10.233], [8.454, 0.603, 12.952], [8.352, 6.4, 7.859], [6.032, 5.204, 6.743], [10.206, 9.215, 9.0], [9.291, 3.337, 23.06], [1.786, 10.198, 22.441], [7.798, 5.242, 17.301], [7.643, 1.95, 18.07], [7.128, 0.976, 20.294], [4.977, 1.723, 17.99], [3.228, 8.598, 22.89], [1.034, 4.14, 15.782], [7.602, 4.125, 20.922], [8.843, 8.138, 19.442], [9.87, 8.682, 24.705], [5.776, 3.748, 21.82], [1.816, 1.603, 24.366], [2.997, 1.562, 22.703], [3.673, 2.043, 19.433], [4.993, 5.782, 21.811], [7.241, 9.363, 12.688], [4.045, 3.38, 22.856], [8.603, 1.419, 22.856], [0.477, 0.112, 20.837], [0.132, 8.639, 20.469], [6.727, 4.754, 23.601], [5.916, 0.038, 21.771], [1.713, 1.002, 16.605], [9.682, 7.032, 22.819], [7.129, 7.745, 24.631], [5.853, 6.618, 23.68], [2.35, 3.506, 18.926], [9.796, 10.173, 22.565], [1.421, 3.554, 22.567], [1.897, 8.65, 24.52], [6.684, 2.065, 22.551], [6.648, 3.113, 15.632], [0.543, 6.924, 24.28], [1.64, 6.814, 22.581], [9.698, 1.777, 21.007], [6.02, 7.411, 20.698], [1.909, 1.706, 20.853], [1.809, 5.029, 24.589], [9.752, 5.062, 16.987], [2.398, 5.108, 20.83], [5.966, 6.059, 15.344], [6.648, 0.133, 18.484], [4.728, 3.753, 20.043], [8.636, 5.242, 22.821], [10.064, 6.578, 18.919], [0.924, 3.599, 20.465], [4.772, 6.781, 19.1], [0.971, 6.714, 20.45], [2.94, 5.174, 22.881], [0.428, 3.386, 24.261], [2.93, 8.316, 20.853], [8.299, 8.541, 23.226], [9.812, 1.421, 24.548], [3.437, 8.405, 18.975], [10.299, 5.15, 21.199], [3.351, 0.45, 13.688], [7.296, 10.335, 23.224], [6.133, 6.326, 17.429], [9.832, 5.212, 24.601], [9.306, 3.204, 16.195], [5.313, 8.39, 22.443], [7.338, 6.769, 22.209], [2.89, 0.033, 18.861], [3.858, 6.765, 23.941], [4.224, 0.022, 23.128], [6.026, 8.333, 16.994], [7.7, 8.836, 21.056], [8.382, 2.74, 19.715], [5.351, 9.34, 19.794], [2.188, 2.706, 12.695], [0.604, 10.271, 24.154], [4.184, 9.823, 16.244], [7.962, 1.835, 16.236], [5.082, 3.086, 16.691], [10.438, 6.998, 16.282], [3.813, 2.448, 15.484], [8.276, 9.57, 18.31], [0.976, 9.091, 15.136], [3.566, 4.88, 13.997], [2.522, 6.905, 15.92], [6.146, 9.23, 14.339], [0.848, 6.39, 13.641], [5.037, 6.028, 13.713], [9.798, 7.014, 14.325], [1.896, 0.75, 12.72], [8.902, 5.506, 14.951], [5.201, 2.522, 12.776], [7.264, 4.745, 14.912], [4.745, 4.74, 17.515], [0.322, 0.389, 18.841], [3.22, 0.637, 15.457], [3.582, 5.091, 19.139], [1.947, 5.482, 14.801], [9.984, 3.654, 18.929], [4.491, 1.377, 21.106], [3.749, 2.999, 13.695], [2.327, 6.655, 18.879], [6.629, 0.3, 16.385], [9.427, 0.76, 15.895], [0.305, 2.265, 15.552], [9.986, 10.109, 14.585]]}, "structure_after_r2SCAN": {"cell_angstrom": [10.5, 10.5, 30.0], "elements": "O O Si Si Si O O O Si O O Si O O Si O Si O Si Si O O O O O Si O Si O O O O Si O Si Si O O Si O O O O Si O O O O O O Si O O Si O O O O O O Si O Si O Si Si O O O Si Si O O O O O O O Hf O O Hf O Hf O Hf Hf O Hf O Hf Hf O O Hf O O O Hf O O O O O O Hf O O Hf O O Hf O O Hf O Hf O Hf O Hf Hf Hf O Hf O Hf O O O Hf O O O O O O O O O Hf O O Hf O Ga Ga O O O O O O O O Ga Ga Ga O O Ga O O Ga Ga Ga O O Ga O O O Ga Ga", "tags": "111000111001100110111010000111100000001000100111101011110011111010111000221111211121221112211211222122211221112111112111122122111212121122111112111111111111111111111111111111", "positions_angstrom": [[4.755, 7.47, 12.506], [9.551, 1.023, 10.534], [1.101, 6.393, 11.332], [5.177, 0.056, 7.034], [10.236, 8.836, 7.42], [8.065, 0.122, 8.733], [2.433, 7.333, 11.388], [1.662, 0.146, 10.895], [8.963, 1.821, 11.817], [1.141, 4.42, 7.813], [4.697, 5.555, 5.853], [1.164, 3.248, 11.565], [9.075, 8.695, 13.728], [2.021, 5.082, 5.449], [1.091, 3.98, 6.247], [0.679, 1.063, 13.776], [5.813, 9.499, 15.667], [6.965, 6.523, 6.997], [9.179, 10.173, 9.772], [4.76, 5.015, 9.585], [1.107, 6.28, 9.623], [5.476, 10.496, 8.597], [8.167, 6.83, 9.429], [4.266, 1.364, 6.635], [8.49, 2.088, 7.004], [3.159, 6.142, 5.979], [2.283, 10.496, 5.663], [4.963, 10.408, 10.135], [1.344, 4.804, 11.6], [1.53, 2.59, 10.14], [4.718, 6.564, 10.044], [9.384, 10.019, 6.624], [2.674, 8.983, 6.177], [4.204, 9.258, 6.754], [2.622, 1.268, 6.647], [8.585, 3.684, 6.66], [8.774, 4.814, 7.841], [2.877, 6.382, 7.566], [2.32, 1.196, 9.822], [6.706, 0.15, 6.428], [2.934, 7.616, 5.295], [1.292, 8.655, 7.009], [7.395, 6.902, 18.862], [8.154, 0.487, 7.155], [1.854, 2.555, 6.069], [8.656, 9.099, 10.87], [3.213, 4.59, 9.41], [6.175, 10.362, 11.207], [5.52, 4.143, 10.7], [9.471, 7.399, 7.227], [6.322, 3.491, 11.926], [7.084, 4.106, 6.07], [7.433, 7.41, 12.002], [1.6, 0.05, 17.545], [7.706, 2.793, 11.485], [4.12, 9.047, 10.394], [10.009, 3.853, 5.814], [5.543, 4.683, 8.217], [1.749, 8.914, 17.206], [9.987, 6.896, 11.471], [8.571, 7.42, 10.869], [6.614, 4.768, 12.956], [1.436, 7.987, 15.787], [2.164, 1.002, 8.207], [3.992, 7.599, 11.085], [2.068, 5.464, 8.63], [10.185, 2.86, 12.138], [3.912, 1.177, 10.232], [8.507, 0.672, 12.904], [8.352, 6.4, 7.859], [6.032, 5.204, 6.743], [10.206, 9.215, 9.0], [9.387, 3.39, 22.659], [1.881, 10.25, 22.04], [7.961, 5.271, 16.86], [7.76, 1.988, 17.719], [7.288, 1.026, 19.968], [5.107, 1.736, 17.685], [3.324, 8.651, 22.488], [1.166, 4.243, 15.441], [7.707, 4.166, 20.537], [8.954, 8.143, 19.067], [9.966, 8.734, 24.303], [5.879, 3.783, 21.44], [1.912, 1.656, 23.965], [3.093, 1.614, 22.302], [3.759, 2.094, 19.063], [5.094, 5.829, 21.425], [7.27, 9.398, 12.57], [4.141, 3.432, 22.454], [8.698, 1.471, 22.454], [0.582, 0.157, 20.442], [0.231, 8.678, 20.092], [6.822, 4.806, 23.199], [6.008, 0.097, 21.4], [1.82, 1.073, 16.302], [9.778, 7.084, 22.418], [7.224, 7.797, 24.23], [5.949, 6.67, 23.278], [2.454, 3.556, 18.528], [9.892, 10.225, 22.163], [1.516, 3.606, 22.165], [1.993, 8.702, 24.118], [6.768, 2.114, 22.209], [6.793, 3.13, 15.347], [0.638, 6.977, 23.878], [1.735, 6.866, 22.18], [9.839, 1.858, 20.621], [6.112, 7.462, 20.314], [2.014, 1.768, 20.467], [1.904, 5.081, 24.188], [9.956, 5.116, 16.593], [2.508, 5.17, 20.42], [6.149, 6.127, 15.068], [6.784, 0.164, 18.169], [4.816, 3.807, 19.671], [8.731, 5.294, 22.42], [10.215, 6.616, 18.497], [1.023, 3.655, 20.069], [4.886, 6.825, 18.744], [1.109, 6.782, 20.028], [3.035, 5.227, 22.479], [0.524, 3.439, 23.859], [3.043, 8.366, 20.434], [8.394, 8.594, 22.825], [9.908, 1.474, 24.147], [3.57, 8.47, 18.533], [10.418, 5.22, 20.792], [3.518, 0.323, 13.518], [7.391, 10.387, 22.823], [6.278, 6.331, 17.112], [9.928, 5.264, 24.2], [9.449, 3.234, 15.811], [5.408, 8.442, 22.041], [7.433, 6.827, 21.821], [2.918, 0.08, 18.55], [3.954, 6.817, 23.54], [4.319, 0.075, 22.726], [6.129, 8.349, 16.786], [7.811, 8.872, 20.658], [8.511, 2.797, 19.329], [5.461, 9.413, 19.426], [2.308, 2.628, 12.586], [0.7, 10.324, 23.753], [4.271, 9.835, 16.152], [8.105, 1.853, 15.896], [5.246, 3.098, 16.393], [10.599, 7.025, 15.874], [3.929, 2.47, 15.254], [8.396, 9.578, 17.957], [1.092, 9.145, 14.749], [3.74, 4.908, 13.721], [2.683, 7.0, 15.54], [6.13, 9.179, 14.155], [1.032, 6.495, 13.267], [5.241, 6.052, 13.448], [9.891, 7.046, 13.894], [2.055, 0.653, 12.586], [9.1, 5.517, 14.545], [5.379, 2.466, 12.7], [7.454, 4.784, 14.713], [4.894, 4.763, 17.177], [0.358, 0.434, 18.465], [3.385, 0.664, 15.254], [3.696, 5.136, 18.747], [2.134, 5.549, 14.468], [10.105, 3.704, 18.532], [4.608, 1.458, 20.73], [3.881, 3.039, 13.474], [2.466, 6.714, 18.453], [6.724, 0.313, 16.08], [9.558, 0.755, 15.68], [0.438, 2.265, 15.253], [10.048, 10.151, 14.309]]}, "run_times": ["melt and quench of 2 cells with the learned potential PET-MAD, 64 runs (174 atoms): 2,351 to 6,699 s each on 4 vCPUs (AMD EPYC, Intel Xeon).", "r²SCAN relaxation, 128 runs (174 atoms): 99 to 1,350 s each on 16 vCPUs (AMD EPYC, Intel Xeon).", "HSE06 single point, 4 runs (174 atoms): 418 to 975 s each on 16 vCPUs (AMD EPYC, Intel Xeon)."]}